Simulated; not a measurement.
{"guest": "B", "face": "PtSi(011)", "about": "B in place of Si, from the face inwards. That bears on whether it gathers at the face of a growing film of PtSi, or is buried in it. The face was cut from the crystal with a = 5.66, b = 3.63, c = 5.97 Å, with Si outermost.", "method": "Plane-wave PAW DFT in VASP 6.6.1, with its usual datasets at 450 eV. rev-vdW-DF2 made the structures, from the proposals of the learned potential PET-MAD. RPBE, BEEF-vdW and r²SCAN+rVV10 are single points on those, with all lengths scaled to each one's own lattice. The face is an ideal one, in a small cell with no other defect, and energies are electronic unless they say otherwise. The slab is Pt32Si32, 11.3 Å thick with its lowest 20 atoms held, in a cell of 0.79 nm² by 24.9 Å. Its k-mesh is 3×3 for structures and 4×4 shifted for energies, which are extrapolated from a Gaussian smearing of 0.2 eV, and have a dipole correction. The slab's runs have no spin, and each state was tested for a magnet from one start in rev-vdW-DF2. As the clean slab relaxed, an atom moved by 0.34 Å from the ideal cut. Against rev-vdW-DF2's, lengths are +0.7% in RPBE, +0.5% in BEEF-vdW, -0.5% in r²SCAN+rVV10. The guest is counted from BH3 less 3/2 H2, in the gas, and the atom that it replaces from solid Si, which needn't be in equilibrium with this compound.", "search": "One Si atom was replaced in each of 4 of its planes. At each site, PET-MAD relaxed 32 starts up to 1.5 Å off the site, and DFT the lowest one or two that stayed within 2.4 Å of it and left the other atoms on theirs. Any structure in which whole planes of the film had slid was set aside, even if lower, since these values are for the unfaulted film. The guest may be lower between the atoms, on top of the face, or where a neighbour has filled the site, none of which is sought here, and nor is any barrier.", "known_errors": ["Our check against measurements, mostly quoted ones, had only lone atoms in pure metals, with no halogen and only two on a lattice site. It added the interstitials' zero-point energies. For the deepest H's energy against the enthalpy of solution in the bulk, in 14 cases (H), rev-vdW-DF2 was off by a mean 0.11 eV (24% of their mean size), and by 21% in the changes between them, which met our mark. The first figure is 42% in RPBE, 52% in BEEF-vdW and 23% in r²SCAN+rVV10. For the face's state against the deepest, beside the enthalpy of segregation, in 15 cases (C, S, Si and H), rev-vdW-DF2 was off by a mean 0.29 eV (23% of their mean size), and by 56% in the changes between them, which missed our mark. The first figure is 25% in RPBE, 25% in BEEF-vdW and 30% in r²SCAN+rVV10. Those on a lattice site were off by 0.70 eV (50%) and 0.75 eV (79%), against measurements that we had marked beforehand as weak.", "In random samples, the differences between a case's states and tops moved by a mean 0.01 eV (1% of their mean size) and at most 0.10 eV, in 174 cases, with two more k-points each way in rev-vdW-DF2. Lone atoms' formation energies then moved by a mean 0.01 eV (1% of their mean size) and at most 0.14 eV, in 171 cases. The Bader charges' grid wasn't tested.", "Our DFT code, a second code with its own datasets, differed on the energies between states and tops by a mean 0.02 eV (1% of their mean size) and at most 0.14 eV, in 122 cases, and in r²SCAN+rVV10 by a mean 0.02 eV (1% of their mean size) and at most 0.15 eV, in 122 cases. It didn't repeat the formation energies.", "On lattice sites, a larger slab moved those differences in rev-vdW-DF2 by a mean 0.11 eV (13% of their mean size) and at most 0.53 eV, in 18 cases, and the formation energies by a mean 0.09 eV (5% of their mean size) and at most 0.59 eV, in 20 cases.", "Between the atoms, a larger slab moved those differences in rev-vdW-DF2 by a mean 0.08 eV (4% of their mean size) and at most 0.37 eV, in 9 cases, and the formation energies by a mean 0.05 eV (4% of their mean size) and at most 0.20 eV, in 9 cases.", "With three times the starts, on the same potential, 1 of 119 states and 1 of 15 tops were new or over 0.05 eV lower."], "sites": [{"site_under_the_outermost_atoms_Å": 0.0, "the_guest_lies": "in the site", "formation_energy_eV": {"rev-vdW-DF2": 0.15, "RPBE": 0.27, "BEEF-vdW": 0.25, "r²SCAN+rVV10": 0.14, "range": "0.13 eV, 64% of their mean size", "signs": "agree"}, "energy_over_that_at_5.1_Å_eV": {"rev-vdW-DF2": -0.16, "RPBE": -0.28, "BEEF-vdW": -0.24, "r²SCAN+rVV10": -0.26, "range": "0.12 eV, 51% of their mean size", "signs": "agree"}, "in_rev-vdW-DF2": {"move_off_the_site_Å": 0.76, "height_over_the_clean_face's_outermost_atoms_Å": -0.76, "nearest_neighbours_Å": {"Pt": [2.21, 2.22, 2.24, 2.25], "Si": [2.4]}, "bader_charge_e": 0.23, "largest_move_of_a_film_atom_Å": 0.12, "it_and_its_neighbours_Å": "B 0.00 0.00 -0.76; Pt -2.14 -0.42 -1.15; Pt 0.00 -2.21 -0.99; Pt 2.16 -0.48 -1.14; Pt -0.91 2.04 -0.98; Si 1.34 1.66 -1.85"}}, {"site_under_the_outermost_atoms_Å": 1.9, "the_guest_lies": "in the site", "formation_energy_eV": {"rev-vdW-DF2": 0.31, "RPBE": 0.45, "BEEF-vdW": 0.39, "r²SCAN+rVV10": 0.31, "range": "0.14 eV, 38% of their mean size", "signs": "agree"}, "energy_over_that_at_5.1_Å_eV": {"rev-vdW-DF2": -0.01, "RPBE": -0.1, "BEEF-vdW": -0.1, "r²SCAN+rVV10": -0.09, "range": "0.09 eV, of values near zero", "signs": "too near zero to tell"}, "in_rev-vdW-DF2": {"move_off_the_site_Å": 0.74, "height_over_the_clean_face's_outermost_atoms_Å": -1.13, "nearest_neighbours_Å": {"Pt": [2.2, 2.21, 2.22, 2.24], "Si": [2.34]}, "bader_charge_e": 0.21, "largest_move_of_a_film_atom_Å": 0.27, "it_and_its_neighbours_Å": "B 0.00 0.00 -1.13; Pt 0.04 2.20 -1.14; Pt 0.86 -2.02 -1.33; Pt 2.17 0.46 -1.00; Pt -2.19 0.45 -0.98; Si -1.27 -1.62 -0.02"}}, {"site_under_the_outermost_atoms_Å": 3.1, "the_guest_lies": "in the site", "formation_energy_eV": {"rev-vdW-DF2": 0.22, "RPBE": 0.47, "BEEF-vdW": 0.42, "r²SCAN+rVV10": 0.33, "range": "0.25 eV, 69% of their mean size", "signs": "agree"}, "energy_over_that_at_5.1_Å_eV": {"rev-vdW-DF2": -0.1, "RPBE": -0.08, "BEEF-vdW": -0.07, "r²SCAN+rVV10": -0.07, "range": "0.03 eV, of values near zero", "signs": "agree"}, "in_rev-vdW-DF2": {"move_off_the_site_Å": 0.35, "height_over_the_clean_face's_outermost_atoms_Å": -3.03, "nearest_neighbours_Å": {"Pt": [2.15, 2.19, 2.29, 2.3, 2.35]}, "bader_charge_e": 0.4, "largest_move_of_a_film_atom_Å": 0.34, "it_and_its_neighbours_Å": "B 0.00 0.00 -3.03; Pt -0.94 -0.82 -1.27; Pt 2.00 0.07 -3.92; Pt -0.06 1.99 -4.15; Pt -2.14 0.11 -3.86; Pt 1.24 0.90 -1.25"}}, {"site_under_the_outermost_atoms_Å": 5.1, "the_guest_lies": "in the site", "formation_energy_eV": {"rev-vdW-DF2": 0.31, "RPBE": 0.56, "BEEF-vdW": 0.49, "r²SCAN+rVV10": 0.4, "range": "0.25 eV, 57% of their mean size", "signs": "agree"}, "in_rev-vdW-DF2": {"move_off_the_site_Å": 0.12, "height_over_the_clean_face's_outermost_atoms_Å": -4.98, "nearest_neighbours_Å": {"Pt": [2.19, 2.22, 2.24, 2.43, 2.61]}, "bader_charge_e": 0.35, "largest_move_of_a_film_atom_Å": 0.28, "it_and_its_neighbours_Å": "B 0.00 0.00 -4.98; Pt -2.01 -0.49 -4.28; Pt 0.77 0.47 -7.01; Pt 2.07 -0.52 -4.32; Pt -0.85 2.03 -3.97; Pt 0.05 -2.42 -4.00"}}], "run_times": ["rev-vdW-DF2 single points on a crystal at several volumes in VASP, 2 runs (2 to 8 atoms): 395 to 790 s each on 16 vCPUs (AMD EPYC).", "RPBE single points on a crystal at several volumes in VASP, 2 runs (2 to 8 atoms): 23 to 208 s each on 16 vCPUs (AMD EPYC).", "BEEF-vdW single points on a crystal at several volumes in VASP, 2 runs (2 to 8 atoms): 395 to 862 s each on 16 vCPUs (AMD EPYC).", "r²SCAN+rVV10 single points on a crystal at several volumes in VASP, 2 runs (2 to 8 atoms): 367 to 845 s each on 16 vCPUs (AMD EPYC).", "a search with the learned potential PET-MAD, 5 runs (64 atoms): 38 to 73 s each on 16 vCPUs (AMD EPYC).", "rev-vdW-DF2 relaxation of a slab in VASP, with the learned potential PET-MAD choosing the steps, 9 runs (64 atoms): 390 to 1,102 s each on 16 vCPUs (AMD EPYC, Intel Xeon).", "rev-vdW-DF2 single point on a slab in VASP, with Bader's charges by critic2, 6 runs (64 atoms): 338 to 751 s each on 16 vCPUs (AMD EPYC).", "RPBE, BEEF-vdW and r²SCAN+rVV10 single points on a slab in VASP, 5 runs (64 atoms): 1,774 to 3,410 s each on 16 vCPUs (AMD EPYC, Intel Xeon).", "rev-vdW-DF2 test for spin in VASP, 5 runs (64 atoms): 1,245 to 7,910 s each on 16 vCPUs (AMD EPYC, Intel Xeon).", "rev-vdW-DF2 relaxation of a molecule, and its single points in four functionals, in VASP, 2 runs (2 to 4 atoms): 132 to 462 s each on 16 vCPUs (AMD EPYC)."]}